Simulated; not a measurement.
{"material": "amorphous Zn₆₉Ga₁₉Sn₁₂ oxide", "nominal_atomic_percent": {"Ga": 8.58, "O": 54.85, "Sn": 5.42, "Zn": 31.15}, "how_its_cells_were_made": "The learned potential PET-MAD-S 1.6 cooled 6 melts of about 100 atoms (starting temperature 2800 to 3400 K) at 61 to 220 K/ps, with its pressure corrected to DFT's, to 45% of their starting temperature, and then to 300 K in a few ps. VASP, in r²SCAN+rVV10 without spin, then relaxed each glass's atoms and volume at 0 K. Springs kept the hot anions from pairing. So fast a quench leaves more disorder than a real glass has, and the composition may really crystallise or unmix.", "cell": "Number 2 of 6. One cell's values scatter about the glass's.", "atoms_in_the_cell": {"Ga": 8, "O": 52, "Sn": 5, "Zn": 30}, "structure": {"method": "A learned potential's quench, last relaxed in r²SCAN+rVV10 by our DFT code.", "cubic_cell_side_angstrom": 10.577, "positions_angstrom": {"Ga": [[5.66, 0.98, 9.82], [2.12, 4.36, 5.99], [3.59, 8.72, 9.49], [3.96, 7.2, 5.28], [5.11, 6.73, 8.19], [5.76, 6.6, 2.79], [7.58, 5.3, 5.11], [4.65, 3.63, 1.26]], "O": [[1.56, 6.96, 2.84], [5.5, 8.41, 9.02], [8.62, 5.96, 9.71], [8.23, 4.03, 0.9], [5.91, 4.82, 1.96], [5.5, 0.64, 5.42], [3.34, 6.87, 8.86], [6.85, 0.6, 8.45], [2.56, 9.65, 8.31], [6.26, 7.25, 1.17], [8.4, 8.79, 9.55], [0.37, 3.77, 9.98], [0.6, 2.9, 6.12], [3.79, 3.63, 6.02], [7.85, 9.55, 3.59], [0.6, 4.46, 1.91], [7.98, 8.91, 6.38], [10.22, 9.21, 1.64], [3.54, 3.52, 2.73], [9.01, 4.47, 4.09], [0.27, 1.77, 3.58], [8.39, 5.84, 6.61], [1.53, 4.71, 7.82], [2.89, 0.83, 5.76], [5.02, 8.49, 4.13], [6.5, 3.84, 4.78], [1.44, 4.5, 4.25], [9.35, 6.44, 1.97], [0.22, 7.82, 7.6], [4.44, 1.97, 8.42], [2.56, 6.19, 5.95], [9.54, 1.2, 0.71], [0.68, 6.54, 10.33], [0.97, 1.48, 8.66], [2.81, 8.69, 5.49], [7.17, 6.7, 3.99], [1.86, 1.35, 1.29], [6.01, 5.24, 8.92], [4.67, 0.33, 2.69], [2.23, 9.96, 3.21], [5.42, 6.99, 6.43], [0.23, 9.98, 5.45], [10.09, 7.41, 4.48], [8.77, 3.23, 8.08], [5.82, 2.59, 0.18], [6.86, 10.56, 0.55], [7.32, 1.94, 2.79], [3.59, 4.28, 10.47], [4.12, 0.04, 10.24], [2.79, 8.64, 0.61], [4.32, 6.01, 3.8], [8.47, 1.5, 5.61]], "Sn": [[3.92, 10.19, 4.52], [0.19, 3.21, 8.04], [10.56, 5.71, 3.46], [3.17, 10.43, 1.47], [9.89, 5.1, 0.5]], "Zn": [[2.71, 5.41, 2.9], [7.89, 1.68, 7.41], [4.8, 3.72, 9.05], [4.38, 1.86, 6.47], [4.63, 4.09, 4.38], [6.93, 5.57, 0.28], [9.01, 10.06, 0.2], [0.11, 0.37, 2.32], [1.39, 9.38, 6.88], [7.89, 4.96, 8.22], [1.6, 2.9, 2.67], [1.81, 6.76, 7.58], [1.13, 1.13, 5.23], [0.59, 1.88, 10.54], [8.91, 10.21, 5.15], [2.81, 0.93, 8.64], [9.39, 7.5, 6.31], [8.89, 8.13, 2.83], [6.7, 8.38, 5.05], [6.77, 1.82, 4.63], [1.07, 7.87, 1.17], [9.8, 7.49, 9.22], [7.53, 3.9, 2.76], [9.68, 2.79, 4.77], [6.63, 0.07, 2.52], [6.66, 8.68, 0.07], [1.24, 8.5, 4.2], [7.17, 9.31, 8.04], [7.82, 2.1, 0.85], [2.12, 5.27, 9.82]]}}, "density": {"method": "The volume that VASP's r²SCAN+rVV10 gave after the learned potential's quench.", "known_error": "It was 4% from the measured density (root mean square) in 45 oxide glasses and dense films.", "g_per_cm3": 5.53}, "thermal_conductivity": {"method": "Calculated by the harmonic theory of Allen and Feldman, in r²SCAN+rVV10 without spin, by our plane-wave PAW DFT code. That relaxed the cell's atoms again at its volume, to 0.003 eV/Å, and found its force constants by perturbation theory, at 500 eV and Γ. They were interpolated to 4×4×4 wavevectors, with the long-ranged forces of the Born charges. A mode's diffusivity sums its couplings to the others by the heat flux, and we gave that sum's delta function a Gaussian's standard deviation of 1 meV, which is four spacings of the lower half of the modes. The modes have Bose–Einstein statistics, and the structure is frozen at every temperature. Anharmonicity, the long free paths of sound waves, any electrons' heat and a film's interfaces are left out.", "known_error": "It usually reads low, and it failed its check on films. For about 55 bulk oxide glasses at room temperature, it gave a median 0.8 of the measured value, and 0.65 to 1.1 for eight in ten. About a quarter of those were measured as diffusivities, which we multiplied by our own heat capacities. For 19 oxide and nitride films the median was 0.8 too, but that range was 0.5 to 1.6, and it predicted the changes between one laboratory's films no better than assuming none. In–Zn and In–Ga–Zn oxides read 0.45 to 0.75, and no oxide of Hf or Zr could be checked. Other temperatures are nearly unchecked, and the cold values can be much lower still, as Si₃N₄'s was at 100 K.", "at_300_k_w_per_m_k": 0.767, "along_x_y_and_z_at_300_k_w_per_m_k": [0.747, 0.784, 0.771], "by_temperature_w_per_m_k": {"100 K": 0.453, "150 K": 0.583, "200 K": 0.669, "250 K": 0.727, "300 K": 0.767, "400 K": 0.816, "500 K": 0.843, "600 K": 0.858}}, "dielectric_response": {"method": "Perturbation theory in r²SCAN+rVV10 by our DFT code, on a shifted 2×2×2 mesh, with the ions' part from the harmonic modes at Γ. One soft mode can dominate that part in a cell.", "known_error": "These weren't themselves checked against measurements. In 356 oxide cells both constants were a median 2% above those of a method in VASP, whose static constant erred by about 25% against measured oxides. That one was 1.6 to 1.8 times too high for five of nine films with much La or Zr, and only 0.4 to 0.6 of the four highest measured constants, those of Nb₂O₅, SrTa₂O₆, LaLuO₃ and a bismuth borate.", "electronic_dielectric_constant": 3.95, "static_dielectric_constant": 12.6, "mean_born_charges_e": {"Ga": 2.9, "O": -2.02, "Sn": 3.75, "Zn": 2.11}}, "notes_on_the_results": {"remarks": ["1 of the 6 melts showed Bragg peaks at first, and ended amorphous only when cooled again, faster."]}, "run_times": ["r²SCAN+rVV10 relaxation, perturbation theory with a field and Allen–Feldman sums in our DFT code (95 atoms): 504 s on 16 vCPUs (AMD EPYC)."]}